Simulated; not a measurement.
{"formula": "Y6IrSi2", "space_group": "P-62m", "property": "Bader charges", "method": {"name": "r²SCAN, with Bader's analysis of the density", "program": "our DFT code", "known_error": "In our tests on over 100 crystals, our DFT code's and VASP's mean charges of an element differed by 0.01 e in the median, and by about 0.3 e at most, in perchlorates, where our DFT code's match a calculation with all the electrons."}, "notes": ["Sites are numbered by element in the order of the structure's list, and are given only where an element's atoms differ by 0.05 e or more.", "A Bader charge is not an oxidation state: in a salt it's usually smaller, and in an alloy it also counts how the atoms share the space.", "Our own script averages the atoms' charges, and gives any maximum of the density on a bond between two like atoms of a non-metal or metalloid to those atoms.", "Electrons between the atoms, as in an electride, count as an atom's unless the density has a maximum there.", "The values leave out spin–orbit coupling.", "The remaining notes are on the crystal's structure and ground state.", "r²SCAN can give a metal moments that are too large, or that the real one lacks, and can choose the wrong order."], "values": {"mean_charges_e": {"Y": 1.4, "Ir": -3.51, "Si": -2.44}, "charges_of_unlike_sites_e": {"Y1": 1.43, "Y2": 1.37}, "mean_basin_volumes_Å3": {"Y": 18.4, "Ir": 41.3, "Si": 37.1}}, "structure": {"cell": {"a": 7.817, "c": 4.274}, "sites": [["Y", "3f", 0.4049, 0, 0], ["Y", "3g", 0.7461, 0, 0.5], ["Ir", "1a", 0, 0, 0], ["Si", "2d", "1/3", "2/3", 0.5]], "relaxed_in": "r²SCAN", "starting_structure": "a calculated one from the Open Quantum Materials Database"}, "ground_state": {"method": "r²SCAN", "program": "our DFT code", "energy_above_hull_meV_per_atom": 64, "magnetic_order": "ferromagnetic"}, "run_times": {"this_property": ["Our DFT code, r²SCAN single point with Bader charges (9 atoms, 588 k-points, spin-polarised): 32 s on 16 vCPUs (Intel Xeon)."]}}